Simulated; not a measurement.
{"property": "XPS core-level shifts at a defect", "host": "wurtzite GaN", "formula": "GaN", "space_group": "P6_3mc", "defect": "S on a site of N next to an interstitial N", "symbol": "S_N–N_i(0)", "charge": 0, "series": ["Core-level shifts of S in wurtzite GaN", "Core-level shifts of the host's atoms around a guest on a site of N next to an interstitial N in wurtzite GaN"], "method": "Every value is calculated by DFT, and not measured, in the plane-wave PAW program VASP 6.6.1. The cell has 156 sites, on a lattice from r²SCAN in our DFT code, with one mean-value k-point, a cutoff of 410 eV, a finer grid for the density than usual and the PAW files Ga_d_GW, N and S_GW. The start is the lowest state of this charge in an earlier search of many sites, shapes and spins, in r²SCAN and HSE06, and in further HSE06 relaxations that bettered it. Its relaxation is in the meta-GGA r²SCAN, as a closed shell. That state's bonds, charges and core levels are used to choose at most three atoms, within 5.5 Å of the defect. On that structure, r²SCAN, the screened hybrid HSE06 and the GGA PBEsol give each one's binding energy as the difference of two total energies (ΔSCF), without and with a whole core hole. Its electron leaves the cell, the valence electrons relax, and the atoms and the other core electrons are held. The hole has no spin, and there is no spin–orbit coupling. Such an energy holds a constant of the PAW file, so only its shift is given, from a reference in the same supercell. Our own code aligns each cell with the perfect one by its far atoms' core levels, and takes out the potential of a charged defect's images, as Kumagai and Oba's point charges (Phys. Rev. B 89, 195205) in the crystal's calculated static permittivity. Bader charges are from critic2, with the smooth valence density summed in the whole density's basins, so they can differ from all-electron ones. The warm-ups start from neutral atoms' density, which in a charged cell draws a harmless warning from VASP's mixer (BRMIX).", "definitions": "A positive shift is to a higher binding energy. It's that between two peaks of one sample, with one Fermi level, in the limit of few defects. A defect that moves the Fermi level also moves all the peaks together, which isn't counted. A charged defect's own potential is counted, with no screening by free carriers or by a nearby defect of the other sign. The initial-state part is from the Kohn–Sham core level in the ground state, and the screening part is the rest, which is negative where the electrons screen the hole better than at the reference. The final state is the one that an SCF with a closed shell reached, and there are no satellites, widths or intensities. Few atoms lie beside a dilute defect, so a shift doesn't show that its peak could be seen. A small v is a vacancy.", "lab_check": "This method missed its lab check, whose mark was a mean miss of 25%. On 36 shifts of a host's atom with one or two known bonds changed, r²SCAN's mean miss was 0.63 eV, or 56% of the measured shifts' mean size (59% in HSE06 and 52% in PBEsol). Of the 34 that were measured at 0.3 eV or more, it gave 33 the right sign and 1 almost no shift, but it gave the smaller shift of Si–H in silicon the wrong sign. All are lines of O, C, Si, Ge or As, so no metal's line was checked, and none was measured at a lone defect in a bulk crystal. They are of the same bond at a surface, at an interface or in a film, where its strain, screening and charge differ. Our shift was too large in 13 of the 14 where our defect was charged (mostly O–H), and too small in 15 of the 22 where it was neutral. On 6 shifts between two forms of a guest, mostly in heavily doped or implanted samples, r²SCAN's mean miss was 2.55 eV (89%), with every sign right. Most of that miss is from two shifts in SiO₂ between forms of opposite charge, which it made about 2.5 times too large.", "known_error": "In our tests in r²SCAN, a cell about twice as large moved 35 shifts at 16 charged defects by a mean 0.02 eV (1.5% of their mean size) and at most 0.08, and 12 shifts at 6 neutral ones by a mean 0.04 eV (6%) and at most 0.15, at a deep defect in silicon. A cutoff of 600 eV with harder PAW files for the light elements moved 20 shifts by a mean 0.01 eV (0.7%). Like atoms' core levels in the perfect cells differ by up to 0.04 eV, and mostly by under 0.01, so a shift of under 0.1 eV means little. Searching 61 defects again, with three times the random moves, found a lower state at 7 of their 183 stable charges (4%).", "notes": ["The two parts aren't bonded to each other, but lie on opposite sides of one Ga.", "In our tests on a few gas molecules, the frozen core of this PAW file for S made S 2p shifts about 6% larger than all-electron ΔSCF's in PySCF."], "lines": [{"line": "S 2p", "atom": "S1", "which": "the defect's own S", "neighbours_in_r²SCAN": "4 Ga at 2.24 to 2.46 Å", "Bader_charge_in_r²SCAN_e": -1.02, "against": "the line of S_N(+1) in the same crystal", "shift_eV": {"r²SCAN": -0.65, "HSE06": -0.67, "PBEsol": -0.64}, "agreement_between_methods": "The three methods agree on the sign. They span 0.03 eV, or 5% of their mean size.", "parts_in_r²SCAN_eV": {"initial_state": -0.62, "screening": -0.03}, "alignment_and_images_included_in_r²SCAN_eV": -0.3, "reference_sites_in_r²SCAN": [{"neighbours": "4 Ga at 2.25 to 2.27 Å", "Bader_charge_e": -1.02}]}, {"line": "N 1s", "atom": "N2", "which": "part of the defect itself, on no site of N's own or sharing one", "neighbours_in_r²SCAN": "1 N at 1.44 Å and 3 Ga at 1.87 to 2.01 Å", "Bader_charge_in_r²SCAN_e": -1.15, "against": "the line of N in the perfect crystal", "shift_eV": {"r²SCAN": -0.17, "HSE06": -0.22, "PBEsol": -0.1}, "agreement_between_methods": "The three methods don't settle the sign, as at least one is within 0.1 eV of zero. They span 0.12 eV, or 73% of their mean size.", "parts_in_r²SCAN_eV": {"initial_state": -0.45, "screening": 0.28}, "alignment_and_images_included_in_r²SCAN_eV": 0.1, "reference_sites_in_r²SCAN": [{"neighbours": "4 Ga at 1.95 Å", "Bader_charge_e": -1.61}]}, {"line": "Ga 2p", "atom": "Ga7", "which": "the Ga whose bonds the defect changes most, or one of several such, which is on or near a site of its own, 2.2 Å from the nearest part of the defect", "neighbours_in_r²SCAN": "3 N at 1.92 Å and 1 S at 2.24 Å", "Bader_charge_in_r²SCAN_e": 1.54, "against": "the line of Ga in the perfect crystal", "shift_eV": {"r²SCAN": 0.37, "HSE06": 0.38, "PBEsol": 0.35}, "agreement_between_methods": "The three methods agree on the sign. They span 0.03 eV, or 8% of their mean size.", "parts_in_r²SCAN_eV": {"initial_state": 0.49, "screening": -0.12}, "alignment_and_images_included_in_r²SCAN_eV": 0.1, "reference_sites_in_r²SCAN": [{"neighbours": "4 N at 1.95 Å", "Bader_charge_e": 1.61}]}], "structure_in_r²SCAN": {"shape": "One S lies on a 4-fold site of N, with 4 Ga at 2.24 to 2.46 Å. One N lies 0.78 Å from a 4-fold site of N, with 1 N at 1.44 Å and 3 Ga at 1.87 to 2.01 Å. Those two atoms are 4.44 Å apart. Of the host's other atoms, these have drawn apart: N–Ga from 1.95 to 2.66 Å and N–Ga from 1.95 to 2.66 Å.", "largest_force_eV_per_Å": 0.03, "triplet_above_the_closed_shell_at_this_structure_and_k_point_eV": 1.84, "nearest_and_most_shifted_atoms": {"columns": "atom, x, y and z (Å from the defect's middle), Bader charge (e), and initial-state shift (eV; Ga 2p, N 1s and S 2p) from its own site in the perfect crystal, or for one of the defect's own atoms from its reference", "rows": ["S1 -0.215 0.116 2.208 -1.02 -0.62", "N2 0.215 -0.116 -2.207 -1.15 -0.45", "N3 -0.696 0.415 -3.189 -1.11 -1.07", "Ga4 1.649 1.083 -2.129 +1.62 -0.27", "Ga5 -0.115 -1.956 -2.135 +1.62 -0.27", "Ga6 -0.173 0.104 -0.249 +1.63 -0.15", "Ga7 -2.001 1.157 3.075 +1.54 +0.49", "Ga8 1.578 1.156 3.067 +1.55 +0.47", "Ga9 -0.219 -1.958 3.081 +1.55 +0.47", "Ga10 -2.073 1.197 -2.278 +1.62 -0.51", "N11 1.521 1.111 -0.179 -1.62 -0.44", "N12 -0.201 -1.867 -0.184 -1.62 -0.44", "Ga13 -0.281 0.167 -4.940 +1.62 -0.57", "N14 3.124 0.097 -2.853 -1.61 -0.14", "N15 1.478 -2.745 -2.854 -1.61 -0.14", "N16 -1.866 1.078 -0.341 -1.60 +0.00"]}, "references": {"S_N(+1)": "One S lies on a 4-fold site of N, with 4 Ga at 2.25 to 2.27 Å."}, "primitive_cell_Å": ["3.1839 0.0000 0.0000", "-1.5920 2.7574 0.0000", "0.0000 0.0000 5.1846"], "supercell_matrix": [[3, -1, 1], [-2, -3, 2], [1, -2, -2]], "nearest_image_Å": 12.6}, "run_times": ["r²SCAN relaxation in VASP, with core levels and a triplet's single point, 2 runs (156 to 157 atoms): 1,252 to 1,296 s each on 16 vCPUs (AMD EPYC, Intel Xeon).", "r²SCAN relaxation of the perfect cell in VASP, with core levels (156 atoms): 701 s on 16 vCPUs (AMD EPYC).", "r²SCAN single point in VASP, and its Bader charges in critic2, 3 runs (156 to 157 atoms): 447 to 605 s each on 16 vCPUs (AMD EPYC, Intel Xeon).", "r²SCAN single points without a core hole and with each, in VASP, from a semilocal warm-up, 4 runs (156 to 157 atoms): 970 to 1,780 s each on 16 vCPUs (AMD EPYC, Intel Xeon).", "HSE06 single point without a core hole, in VASP, from a semilocal warm-up, 3 runs (156 to 157 atoms): 2,850 to 3,354 s each on 16 vCPUs (AMD EPYC, Intel Xeon).", "HSE06 single point with a core hole, in VASP, from a semilocal warm-up, 6 runs (156 to 157 atoms): 1,786 to 3,909 s each on 16 vCPUs (AMD EPYC, Intel Xeon).", "PBEsol single points without a core hole and with each, in VASP, from a semilocal warm-up, 4 runs (156 to 157 atoms): 486 to 1,050 s each on 16 vCPUs (AMD EPYC, Intel Xeon).", "PBEsol single point without a core hole, in VASP, from a semilocal warm-up (156 atoms): 181 s on 16 vCPUs (Intel Xeon)."]}